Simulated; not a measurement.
{"formula": "ZrNiSn", "space_group": "F-43m", "property": "point defect", "of": {"defect": "In on Sn's site"}, "method": {"name": "r²SCAN supercell at one k-point, searched from several starting structures in PBEsol, corrected for its size, and set against HSE06's band edges", "program": "VASP 6.6.1, with our DFT code for the band edges and the permittivity, and pydefect 0.10.1 for the correction", "known_error": "Twenty-four acceptors' levels were 0.26 eV from measured ones on average, and mostly too deep; formation energies were 0.5 eV off for Schottky and Frenkel pairs, nearly all in halides, and a like calculation of neutral oxygen vacancies was 0.8 eV off."}, "notes": ["Charges from +1 to −1 were calculated, in a supercell of 48 atoms whose images lie 10.6 Å apart. There, at one mean-value k-point, away from Γ, VASP relaxed eight defect structures with PBEsol, and then, with r²SCAN, the best at each charge that the defect held. A relaxation stops, often at its first step in the second functional, once it is predicted to gain under 4 meV more in the first or 8 meV in the second, and that gain is counted. One that runs out of steps may have up to 50 meV left. The size correction (after Kumagai and Oba) uses a static permittivity of 25.", "This method can miss carriers that trap themselves on low-spin Co in its oxides, so it may miss one on Ni here, and a shallow level may in truth be deep.", "Only the nearest neighbours are listed, so longer bonds may be left out.", "The remaining notes are on the crystal's structure and ground state.", "In an intermetallic compound, boride, carbide or silicide of a transition metal, the gap in r²SCAN can be too wide as well as too narrow."], "caution": "The crystal's structure or ground state is in some doubt; see the notes after the results.", "structure": {"cell": {"a": 6.114}, "sites": [["Zr", "4a", 0, 0, 0], ["Ni", "4c", 0.25, 0.25, 0.25], ["Sn", "4b", 0.5, 0.5, 0.5]], "relaxed_in": "r²SCAN", "starting_structure": "a calculated one from the Materials Project"}, "values": {"host_band_gap_eV": 0.58, "stable_charges": [0, -1], "transition_levels": [{"charges": "0/-1", "above_valence_band_eV": 0.03, "below_conduction_band_eV": 0.55, "kind": "shallow acceptor"}], "formation_energy_with_fermi_level_at_valence_band_top_eV": {"0": 0.54, "-1": 0.57}, "formation_energy_with_fermi_level_in_mid_gap_eV": 0.28, "growth_for_these_energies": {"favours_the_defect": "most", "chemical_potentials_from_elements_at_0_K_eV": {"In": -0.17, "Sn": -0.94}, "in_equilibrium_with": ["solid ZrNiIn from Alexandria"]}}, "ground_state": {"method": "r²SCAN", "program": "our DFT code", "energy_above_hull_meV_per_atom": 0, "magnetic_order": "none"}, "notes_on_the_results": {"notes": ["Aligned by the mean electrostatic potential, HSE06's valence-band top lies 0.13 eV below r²SCAN's, and its conduction-band bottom 0.14 eV below r²SCAN's, whose gap is 0.59 eV with the supercell's settings. These values leave out spin–orbit coupling, which hardly changes the ground state's gap. Unless it is said below, a deep level stays put while those edges move, so its depth changes by that edge's shift.", "The level (0/−1) is shallow: no deeper state of its hole was found by a search that began in PBEsol, and a hydrogen-like model with a calculated band mass of 1.5 free-electron masses binds it by roughly 0.032 eV.", "At a charge of −1, it has 4 Ni at 2.68 Å and 6 Zr at 3.04 Å, where Sn had 4 Ni at 2.65 Å and 6 Zr at 3.06 Å.", "With the Fermi level less than 0.01 eV below the conduction-band bottom its energy is below zero, so it would form until it had pushed the Fermi level back.", "The remaining notes are on the crystal's structure and ground state.", "Learned potentials relaxed some other structures of this formula and put them higher, and DFT didn't calculate them, so one may still be lower."]}, "run_times": {"this_property": ["Our DFT code, r²SCAN single point (3 atoms, 6×6×6 k-mesh): 6 s on 4 vCPUs (Intel Xeon Platinum 8259CL).", "Our DFT code, HSE06 single point with band energies (3 atoms, 7×7×7 k-mesh, bands at 2 k-points): 11 s on 16 vCPUs (AMD EPYC).", "Our DFT code, r²SCAN single point with band energies (3 atoms, 7×7×7 k-mesh, bands at 4 k-points): 3 s on 4 vCPUs (AMD EPYC 9R45).", "Our DFT code, r²SCAN DFPT Γ-point phonons, permittivity and Born charges with their ground state (3 atoms, 7×7×7 k-mesh, further k-points of its own for the field's response): 17 s on 4 vCPUs (Intel Xeon Platinum 8488C).", "pydefect, finite-size charge corrections, 7 runs: 2 to 3 s each on 4 vCPUs (Intel Xeon), summing to 17 s.", "Its runs, timed or not, include those on the perfect crystal, and any on an element, but not those behind its hull of competing phases."]}}